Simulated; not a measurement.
{"formula": "C5H4ClNO2", "space_group": "P2_1/c", "property": "effective masses", "method": {"name": "r²SCAN+rVV10 without spin–orbit coupling or phonons, as the bare bands' conductivity masses, averaged over each edge's carriers at 300 K", "program": "The DFT code and BoltzTraP2 26.3.1"}, "notes": ["A carrier's mass is the harmonic mean over directions.", "The distance to the next band is the least at one k-point, among the states within 0.1 eV of the edge.", "Values are capped at 50 mₑ. A heavier mass is only rough, and the interpolation's noise can make it far too light.", "Coordinates of k are in the reciprocal axes of the conventional cell.", "The remaining notes are on the crystal's structure and ground state.", "In a crystal of molecules, the gap in r²SCAN+rVV10 was typically 35 to 45% narrower than by G₀W₀ in our tests."], "values": {"electron_mass_mₑ": 5.0, "electron_masses_by_direction_mₑ": {"at 24° from [101]": 2.2, "along b": 12, "along [10−1]": 16}, "electron_density_of_states_mass_mₑ": 6.6, "effective_density_of_conduction_states_at_300_K_per_cm3": 4.3e+20, "conduction_bottom_at": "Γ", "distance_to_the_next_conduction_band_eV": 0.0, "hole_mass_mₑ": 11, "hole_masses_by_direction_mₑ": {"at 3° from a": 7.2, "along b": 9.1, "at 3° from the normal to the ab plane": "over 50"}, "hole_density_of_states_mass_mₑ": 11, "effective_density_of_valence_states_at_300_K_per_cm3": 9.6e+20, "valence_top_at": "zone-boundary point k = (0.5, 0.5, 0)", "distance_to_the_next_valence_band_eV": 0.0}, "structure": {"cell": {"a": 9.203, "b": 4.965, "c": 13.536, "beta": 116.32}, "sites": [["C", "4e", 0.0139, 0.1072, 0.1624], ["C", "4e", 0.0634, 0.6272, 0.6326], ["C", "4e", 0.1577, 0.6024, 0.3858], ["C", "4e", 0.2015, 0.1351, 0.9419], ["C", "4e", 0.2138, 0.7485, 0.6511], ["H", "4e", 0.0928, 0.2625, 0.2136], ["H", "4e", 0.2095, 0.5544, 0.1154], ["H", "4e", 0.2383, 0.7529, 0.3806], ["H", "4e", 0.4669, 0.1776, 0.271], ["O", "4e", 0.0719, 0.2215, 0.4324], ["O", "4e", 0.3572, 0.0984, 0.2511], ["N", "4e", 0.3571, 0.6494, 0.705], ["Cl", "4e", 0.3843, 0.225, 0.5193]], "relaxed_in": "r²SCAN+rVV10", "starting_structure": "a measured one from the Crystallography Open Database"}, "ground_state": {"method": "r²SCAN+rVV10", "program": "dft", "energy_above_hull_meV_per_atom": 490, "magnetic_order": "none"}, "notes_on_the_results": {"notes": ["Holes, whose edge lies at the zone-boundary point k = (0.5, 0.5, 0): 7.22 mₑ at 3° from a, 9.10 along b and 61 at 3° from the normal to the ab plane, with a harmonic mean of 11.3. Their density-of-states mass, with all bands and valleys, is 11.4 mₑ. Two bands meet at the edge, to within 5 meV.", "The remaining notes are on the crystal's structure and ground state.", "Its volume ends 8% smaller than in the measured structure from which it began. The calculation leaves out thermal and zero-point expansion.", "Another structure of this formula, in space group P2_1/c too, made of separate C₅H₄O₂NCl molecules whose atoms are bonded differently, lies 214 meV per atom below the crystal."], "on_the_method": {"known_error": "We have no test on crystals of molecules or on bands as narrow as its electrons' and holes', whose masses depend strongly on the functional, and whose real carriers often hop as small polarons."}}, "run_times": {"this_property": ["r²SCAN+rVV10 single point with band energies, 7 runs (52 atoms, 18 k-points): from 4 s (bands at 1 k-point) to 56 s (bands at 259 k-points) on 16 vCPUs, summing to 3.9 min.", "BoltzTraP2, band interpolation and Boltzmann transport (52 atoms, 8 bands, 551 irreducible k-points): 12 s on 4 vCPUs (Intel Xeon).", "Together these used 63 vCPU-minutes."]}}